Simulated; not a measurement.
{"formula": "C16H32In2N4", "space_group": "P-1", "property": "Bader charges", "method": {"name": "r²SCAN+rVV10, with Bader's analysis of the density", "program": "our DFT code", "known_error": "In our tests on over 100 crystals, our DFT code's and VASP's mean charges of an element differed by 0.01 e in the median, and by about 0.3 e at most, in perchlorates, where our DFT code's match a calculation with all the electrons."}, "notes": ["Sites are numbered by element in the order of the structure's list, and are given only where an element's atoms differ by 0.05 e or more.", "A Bader charge is not an oxidation state: in a salt it's usually smaller, and in an alloy it also counts how the atoms share the space.", "Our own script averages the atoms' charges, and gives any maximum of the density on a bond between two like atoms of a non-metal or metalloid to those atoms.", "The remaining notes are on the crystal's structure and ground state.", "In a crystal of molecules, the gap in r²SCAN+rVV10 was typically 35 to 45% narrower than by G₀W₀ in our tests."], "structure": {"cell": {"a": 5.505, "b": 8.05, "c": 11.516, "alpha": 85.32, "beta": 85.27, "gamma": 76.55}, "sites": [["N", "2i", 0.0023, 0.2118, 0.2808], ["N", "2i", 0.2035, 0.1084, 0.4319], ["H", "2i", 0.0353, 0.7069, 0.2676], ["H", "2i", 0.0441, 0.2575, 0.9837], ["H", "2i", 0.1505, 0.5332, 0.6621], ["H", "2i", 0.1097, 0.0335, 0.8459], ["H", "2i", 0.1105, 0.3303, 0.5321], ["H", "2i", 0.205, 0.4843, 0.8429], ["H", "2i", 0.2099, 0.3377, 0.0835], ["H", "2i", 0.253, 0.1136, 0.074], ["H", "2i", 0.3066, 0.8876, 0.9391], ["H", "2i", 0.3029, 0.0441, 0.6013], ["H", "2i", 0.3391, 0.867, 0.5131], ["H", "2i", 0.3651, 0.5823, 0.9338], ["H", "2i", 0.3899, 0.9025, 0.7878], ["H", "2i", 0.4447, 0.5863, 0.7818], ["H", "2i", 0.4272, 0.8234, 0.1183], ["H", "2i", 0.4831, 0.3024, 0.638], ["In", "2i", 0.2989, 0.7958, 0.2602], ["C", "2i", -0.0356, 0.3412, 0.3565], ["C", "2i", 0.1002, 0.7643, 0.8378], ["C", "2i", 0.1162, 0.2356, 0.0706], ["C", "2i", 0.0921, 0.2762, 0.4517], ["C", "2i", 0.1515, 0.066, 0.3263], ["C", "2i", 0.2327, 0.9065, 0.8528], ["C", "2i", 0.2893, 0.5932, 0.8482], ["C", "2i", 0.3632, -0.0025, 0.5149]], "relaxed_in": "r²SCAN+rVV10", "starting_structure": "a measured one from the Crystallography Open Database"}, "values": {"mean_charges_e": {"N": -1.31, "H": -0.04, "In": 1.1, "C": 0.27}, "charges_of_unlike_sites_e": {"H1": -0.41, "H2": 0.03, "H3": 0.14, "H4": 0.02, "H5": 0.14, "H6": 0.03, "H7": 0.01, "H8": 0.04, "H9": 0.05, "H10": 0.07, "H11": 0.07, "H12": 0.02, "H13": 0.0, "H14": 0.01, "H15": -0.4, "H16": -0.42, "C1": 0.38, "C2": 0.35, "C3": -0.02, "C4": 0.37, "C5": 0.75, "C6": -0.03, "C7": -0.03, "C8": 0.35}, "mean_basin_volumes_Å3": {"N": 10.9, "H": 7.6, "In": 22.3, "C": 9.3}}, "ground_state": {"method": "r²SCAN+rVV10", "program": "our DFT code", "energy_above_hull_meV_per_atom": 194, "magnetic_order": "none"}, "notes_on_the_results": {"notes": ["The basins leave out 2% of the cell, where the density is under 0.001 electrons per bohr³.", "The remaining notes are on the crystal's structure and ground state.", "Its volume ends 6% smaller than in the measured structure from which it began. The calculation leaves out thermal and zero-point expansion."]}, "run_times": {"this_property": ["Our DFT code, r²SCAN+rVV10 single point with Bader charges (54 atoms, 96 k-points): 32 s on 16 vCPUs (AMD EPYC)."]}}